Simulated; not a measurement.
{"material": "monolayer GaSe on Ir(110)", "family": "contacts to monolayer semiconductors", "design": {"channel": "GaSe", "contact": "Ir", "face": "(110)"}, "system": "monolayer GaSe on Ir(110)", "channel": "GaSe", "contact": "Ir", "contact_structure": "fcc", "contact_face": "(110)", "method": "One unstrained sheet on a slab of the contact, relaxed in r²SCAN+rVV10 by our DFT code, with 0.1 eV of Gaussian smearing, from a structure that the learned potential PET-MAD had chosen and relaxed. The Fermi level and the electrostatic potential are from r²SCAN+rVV10 single points in our DFT code. The work of separation is from r²SCAN+rVV10 single points on the whole and its two parts, in our DFT code. The free sheet's HSE06 band edges, from our DFT code, with corrections for spin–orbit coupling and the k-mesh from r²SCAN+rVV10 in VASP 6.6.1 (our patched build), are placed by the electrostatic potential at the sheet's innermost atoms. The values are the cells' weighted mean. The sheet can shift the work function even of this contact's underside, so that is taken from a single point on each bare slab, with the contact's atoms left in place, in r²SCAN+rVV10 in our DFT code. The change in the vacuum level is counted from that bare underside too, so it includes any change that the sheet makes by moving the contact's top atoms.", "check_against_measurements": {"summary": "Against published spectra of 18 monolayers on clean conductors (such as those of Bruix et al.), hole barriers were 0.20 eV off (root mean square, and 0.64 at worst), and the change from one channel to another 0.13 eV off, while three monolayer transistors' electron barriers (Xing et al. and Liu et al.) were 0.16 to 0.63 eV under the calculated ones. The change from one contact to another is much less sure: in those spectra it was 0.23 eV off, no better than predicting no change (0.20), and in devices, mostly of thicker flakes that were calculated as one sheet, it was 0.34 eV off against 0.42, a gain that rests on one laboratory's series, with only 5 of 14 large calculated changes measured at half their size or more. One more measured contact gave no result, as its relaxation didn't settle. A later comparison, with one spectrum each of MoSSe, WSSe, PtTe₂, phosphorene, arsenene and PbI₂ (such as that of Sakano et al.), was worse: their hole barriers were 0.38 eV off (0.73 for phosphorene), and a change of channel 0.41 eV, against 0.73 for predicting none. Beyond those, only the dichalcogenides of Mo and W, PtSe₂, InSe and GaSe were compared. The other properties, the metallic compounds and most of the other contacts weren't.", "properties": {"electron barrier": {"bar": "missed, with an error of 0.23 eV in a change of contact in spectra, against 0.20 for predicting no change, though it met the bar in devices and, over all the spectra, for a change of channel", "least_change_taken_as_resolved": "0.45 eV"}, "hole barrier": {"bar": "missed, with an error of 0.23 eV in a change of contact in spectra, against 0.20 for predicting no change, though it met the bar in devices and, over all the spectra, for a change of channel", "least_change_taken_as_resolved": "0.45 eV"}}, "failed": {"a barrier's change between two contacts, against spectra": "an error in a change of 0.23 eV, against a bar of 0.40 and 0.20 for predicting no change, though it beat that against devices"}}, "limits": "This is an ideal, clean and static contact to an undoped sheet, unlike a metal that is evaporated straight onto one. The free sheet's edges are moved rigidly, which leaves out the contact's screening of the gap and the mixing of their states. Barriers read from transistors can be far lower. Only pure Fe, Co and Ni have spin, and no charge density wave is looked for, though a contact's free top layer can relax into one. A thin slab's work function and the change in its vacuum level swing with its thickness, and the sheet can settle differently on each slab. Here the two slabs' changes are 0.02 eV apart (0.4% of the work function).", "caution": "Some of these results are doubtful; see the notes after them.", "definitions": "The electron barrier is the sheet's conduction edge less the Fermi level, and the hole barrier the Fermi level less its valence edge. The spacing is between the two facing planes of atoms. The work of separation parts the two without letting either relax.", "free_sheet": {"structure": "GaSe type", "lattice_A": [3.75, 3.75], "ionisation_energy_eV": 6.312, "electron_affinity_eV": 3.324}, "values": {"electron_barrier_eV": 0.988, "hole_barrier_eV": 2.0, "work_function_of_slab_underside_eV": 4.986, "vacuum_level_change_on_adding_sheet_eV": -0.674, "rigid_work_of_separation_J_per_m2": 1.346, "spacing_between_outer_planes_A": 2.267}, "cells": [{"contact_thickness": "6 planes", "contact_strains": [0.027, -0.0217], "area_A2": 73.08, "weight": 0.5, "values": {"electron_barrier_eV": 0.945, "hole_barrier_eV": 2.043, "work_function_of_slab_underside_eV": 4.936, "vacuum_level_change_on_adding_sheet_eV": -0.665, "rigid_work_of_separation_J_per_m2": 1.408, "spacing_between_outer_planes_A": 2.275}, "largest_force_eV_per_A": 0.018, "structure_from_learned_potential": {"cell_A": [[3.75, 0.0, 0.0], [-0.0, 19.487, 0.0], [0.0, 0.0, 27.853]], "symbols": ["Ga", "Ga", "Se", "Se", "Ga", "Ga", "Se", "Se", "Ga", "Ga", "Se", "Se", "Ga", "Ga", "Se", "Se", "Ga", "Ga", "Se", "Se", "Ga", "Ga", "Se", "Se", "Ir", "Ir", "Ir", "Ir", "Ir", "Ir", "Ir", "Ir", "Ir", "Ir", "Ir", "Ir", "Ir", "Ir", "Ir", "Ir", "Ir", "Ir", "Ir", "Ir", "Ir", "Ir", "Ir", "Ir", "Ir", "Ir", "Ir", "Ir", "Ir", "Ir", "Ir", "Ir", "Ir", "Ir", "Ir", "Ir", "Ir", "Ir", "Ir", "Ir", "Ir", "Ir"], "positions_A": [[2.736, 18.232, 19.62], [2.721, 18.183, 17.161], [2.819, 20.457, 20.674], [2.908, 20.271, 15.872], [4.703, 21.504, 19.464], [4.741, 21.474, 16.98], [4.634, 23.699, 20.58], [4.522, 23.684, 15.741], [2.751, 24.8, 19.426], [2.686, 24.809, 16.946], [2.798, 26.925, 20.682], [2.856, 27.091, 15.889], [4.677, 28.064, 19.573], [4.704, 28.123, 17.118], [4.629, 30.184, 20.816], [4.58, 30.301, 15.968], [2.748, 31.283, 19.657], [2.737, 31.325, 17.193], [2.809, 33.432, 20.853], [2.887, 33.441, 15.978], [4.691, 34.501, 19.668], [4.723, 34.482, 17.204], [4.619, 36.677, 20.827], [4.559, 36.576, 15.967], [-0.03, 0.063, 13.592], [0.019, 2.821, 13.574], [0.025, 5.54, 13.569], [-0.041, 8.285, 13.596], [0.031, 11.093, 13.608], [-0.036, 13.921, 13.611], [0.03, 16.746, 13.608], [1.869, 18.109, 12.316], [1.878, 1.404, 12.299], [1.881, 4.175, 12.278], [1.876, 6.948, 12.296], [1.871, 9.727, 12.318], [1.873, 12.519, 12.324], [1.875, 15.318, 12.323], [0.0, 16.703, 10.983], [0.0, 0.0, 10.983], [0.0, 2.784, 10.983], [0.0, 5.568, 10.983], [0.0, 8.352, 10.983], [0.0, 11.135, 10.983], [0.0, 13.919, 10.983], [1.875, 15.311, 9.582], [1.875, 18.095, 9.582], [1.875, 1.392, 9.582], [1.875, 4.176, 9.582], [1.875, 6.96, 9.582], [1.875, 9.743, 9.582], [1.875, 12.527, 9.582], [3.75, 13.919, 8.204], [3.75, 16.703, 8.204], [3.75, 0.0, 8.204], [3.75, 2.784, 8.204], [3.75, 5.568, 8.204], [3.75, 8.352, 8.204], [3.75, 11.135, 8.204], [1.875, 12.527, 7.0], [1.875, 15.311, 7.0], [1.875, 18.095, 7.0], [1.875, 1.392, 7.0], [1.875, 4.176, 7.0], [1.875, 6.96, 7.0], [1.875, 9.743, 7.0]]}, "structure_after_dft": {"cell_A": [[3.75, 0.0, 0.0], [-0.0, 19.487, 0.0], [0.0, 0.0, 27.853]], "symbols": ["Ga", "Ga", "Se", "Se", "Ga", "Ga", "Se", "Se", "Ga", "Ga", "Se", "Se", "Ga", "Ga", "Se", "Se", "Ga", "Ga", "Se", "Se", "Ga", "Ga", "Se", "Se", "Ir", "Ir", "Ir", "Ir", "Ir", "Ir", "Ir", "Ir", "Ir", "Ir", "Ir", "Ir", "Ir", "Ir", "Ir", "Ir", "Ir", "Ir", "Ir", "Ir", "Ir", "Ir", "Ir", "Ir", "Ir", "Ir", "Ir", "Ir", "Ir", "Ir", "Ir", "Ir", "Ir", "Ir", "Ir", "Ir", "Ir", "Ir", "Ir", "Ir", "Ir", "Ir"], "positions_A": [[2.724, 18.2, 19.594], [2.688, 18.191, 17.157], [2.831, 20.422, 20.646], [2.956, 20.257, 15.854], [4.718, 21.453, 19.433], [4.775, 21.468, 16.975], [4.625, 23.669, 20.498], [4.512, 23.677, 15.675], [2.741, 24.771, 19.348], [2.691, 24.797, 16.89], [2.808, 26.888, 20.609], [2.884, 27.104, 15.872], [4.69, 28.045, 19.525], [4.726, 28.142, 17.095], [4.615, 30.161, 20.766], [4.541, 30.314, 15.949], [2.731, 31.265, 19.623], [2.708, 31.343, 17.181], [2.831, 33.407, 20.813], [2.919, 33.446, 15.962], [4.717, 34.478, 19.642], [4.745, 34.498, 17.198], [4.61, 36.648, 20.792], [4.514, 36.572, 15.949], [-0.036, 0.072, 13.606], [0.026, 2.823, 13.584], [0.016, 5.539, 13.571], [-0.046, 8.277, 13.606], [0.041, 11.095, 13.614], [-0.045, 13.921, 13.618], [0.038, 16.744, 13.616], [1.868, 18.106, 12.319], [1.881, 1.399, 12.302], [1.878, 4.178, 12.282], [1.877, 6.955, 12.303], [1.871, 9.733, 12.318], [1.874, 12.522, 12.321], [1.877, 15.318, 12.322], [0.0, 16.703, 10.984], [0.0, 0.0, 10.984], [0.0, 2.784, 10.984], [0.0, 5.568, 10.984], [0.0, 8.352, 10.984], [0.0, 11.135, 10.984], [0.0, 13.919, 10.984], [1.875, 15.311, 9.612], [1.875, 18.095, 9.612], [1.875, 1.392, 9.612], [1.875, 4.176, 9.612], [1.875, 6.96, 9.612], [1.875, 9.743, 9.612], [1.875, 12.527, 9.612], [3.75, 13.919, 8.217], [3.75, 16.703, 8.217], [3.75, 0.0, 8.217], [3.75, 2.784, 8.217], [3.75, 5.568, 8.217], [3.75, 8.352, 8.217], [3.75, 11.135, 8.217], [1.875, 12.527, 7.026], [1.875, 15.311, 7.026], [1.875, 18.095, 7.026], [1.875, 1.392, 7.026], [1.875, 4.176, 7.026], [1.875, 6.96, 7.026], [1.875, 9.743, 7.026]]}}, {"contact_thickness": "7 planes", "contact_strains": [0.027, -0.0217], "area_A2": 73.08, "weight": 0.5, "values": {"electron_barrier_eV": 1.031, "hole_barrier_eV": 1.957, "work_function_of_slab_underside_eV": 5.037, "vacuum_level_change_on_adding_sheet_eV": -0.684, "rigid_work_of_separation_J_per_m2": 1.285, "spacing_between_outer_planes_A": 2.26}, "largest_force_eV_per_A": 0.014, "structure_from_learned_potential": {"cell_A": [[3.75, 0.0, 0.0], [-0.0, 19.487, 0.0], [0.0, 0.0, 29.224]], "symbols": ["Ga", "Ga", "Se", "Se", "Ga", "Ga", "Se", "Se", "Ga", "Ga", "Se", "Se", "Ga", "Ga", "Se", "Se", "Ga", "Ga", "Se", "Se", "Ga", "Ga", "Se", "Se", "Ir", "Ir", "Ir", "Ir", "Ir", "Ir", "Ir", "Ir", "Ir", "Ir", "Ir", "Ir", "Ir", "Ir", "Ir", "Ir", "Ir", "Ir", "Ir", "Ir", "Ir", "Ir", "Ir", "Ir", "Ir", "Ir", "Ir", "Ir", "Ir", "Ir", "Ir", "Ir", "Ir", "Ir", "Ir", "Ir", "Ir", "Ir", "Ir", "Ir", "Ir", "Ir", "Ir", "Ir", "Ir", "Ir", "Ir", "Ir", "Ir"], "positions_A": [[0.931, 0.229, 20.949], [0.954, 0.286, 18.493], [0.889, 2.352, 22.189], [0.843, 2.464, 17.338], [2.758, 3.45, 21.028], [2.75, 3.488, 18.565], [2.812, 5.599, 22.224], [2.882, 5.605, 17.347], [0.942, 6.668, 21.039], [0.969, 6.647, 18.574], [0.88, 8.846, 22.192], [0.823, 8.742, 17.334], [2.748, 9.889, 20.987], [2.734, 9.836, 18.529], [2.82, 12.111, 22.044], [2.9, 11.928, 17.241], [0.953, 13.158, 20.833], [0.985, 13.131, 18.351], [0.896, 15.35, 21.958], [0.792, 15.339, 17.116], [2.764, 16.453, 20.804], [2.704, 16.46, 18.324], [2.802, 18.579, 22.06], [2.855, 18.74, 17.263], [-0.032, -0.062, 14.973], [0.022, 2.743, 14.987], [-0.026, 5.569, 14.989], [0.021, 8.392, 14.986], [-0.021, 11.194, 14.97], [0.014, 13.953, 14.95], [0.021, 16.679, 14.945], [1.877, 18.08, 13.684], [1.87, 1.373, 13.708], [1.873, 4.167, 13.714], [1.877, 6.966, 13.713], [1.868, 9.759, 13.706], [1.88, 12.541, 13.686], [1.881, 15.31, 13.664], [0.0, 16.703, 12.319], [0.0, 0.0, 12.319], [0.0, 2.784, 12.319], [0.0, 5.568, 12.319], [0.0, 8.352, 12.319], [0.0, 11.135, 12.319], [0.0, 13.919, 12.319], [1.875, 15.311, 10.966], [1.875, 18.095, 10.966], [1.875, 1.392, 10.966], [1.875, 4.176, 10.966], [1.875, 6.96, 10.966], [1.875, 9.743, 10.966], [1.875, 12.527, 10.966], [3.75, 13.919, 9.612], [3.75, 16.703, 9.612], [3.75, 0.0, 9.612], [3.75, 2.784, 9.612], [3.75, 5.568, 9.612], [3.75, 8.352, 9.612], [3.75, 11.135, 9.612], [1.875, 12.527, 8.222], [1.875, 15.311, 8.222], [1.875, 18.095, 8.222], [1.875, 1.392, 8.222], [1.875, 4.176, 8.222], [1.875, 6.96, 8.222], [1.875, 9.743, 8.222], [3.75, 11.135, 7.0], [3.75, 13.919, 7.0], [3.75, 16.703, 7.0], [3.75, 0.0, 7.0], [3.75, 2.784, 7.0], [3.75, 5.568, 7.0], [3.75, 8.352, 7.0]]}, "structure_after_dft": {"cell_A": [[3.75, 0.0, 0.0], [-0.0, 19.487, 0.0], [0.0, 0.0, 29.224]], "symbols": ["Ga", "Ga", "Se", "Se", "Ga", "Ga", "Se", "Se", "Ga", "Ga", "Se", "Se", "Ga", "Ga", "Se", "Se", "Ga", "Ga", "Se", "Se", "Ga", "Ga", "Se", "Se", "Ir", "Ir", "Ir", "Ir", "Ir", "Ir", "Ir", "Ir", "Ir", "Ir", "Ir", "Ir", "Ir", "Ir", "Ir", "Ir", "Ir", "Ir", "Ir", "Ir", "Ir", "Ir", "Ir", "Ir", "Ir", "Ir", "Ir", "Ir", "Ir", "Ir", "Ir", "Ir", "Ir", "Ir", "Ir", "Ir", "Ir", "Ir", "Ir", "Ir", "Ir", "Ir", "Ir", "Ir", "Ir", "Ir", "Ir", "Ir", "Ir"], "positions_A": [[0.933, 0.202, 20.886], [0.966, 0.297, 18.453], [0.879, 2.32, 22.128], [0.811, 2.476, 17.31], [2.747, 3.426, 20.988], [2.724, 3.506, 18.547], [2.822, 5.57, 22.179], [2.902, 5.614, 17.327], [0.956, 6.642, 21.009], [0.983, 6.665, 18.565], [0.872, 8.813, 22.154], [0.785, 8.743, 17.312], [2.738, 9.857, 20.96], [2.705, 9.855, 18.519], [2.822, 12.07, 22.027], [2.939, 11.927, 17.213], [0.957, 13.102, 20.814], [1.012, 13.13, 18.356], [0.88, 15.317, 21.885], [0.752, 15.323, 17.047], [2.748, 16.409, 20.725], [2.674, 16.443, 18.264], [2.803, 18.537, 21.972], [2.869, 18.746, 17.226], [-0.02, -0.061, 14.982], [0.011, 2.751, 14.992], [-0.017, 5.57, 14.997], [0.01, 8.387, 14.993], [-0.008, 11.196, 14.982], [0.011, 13.957, 14.962], [0.011, 16.678, 14.947], [1.882, 18.086, 13.678], [1.863, 1.376, 13.697], [1.875, 4.17, 13.699], [1.877, 6.968, 13.7], [1.862, 9.76, 13.699], [1.888, 12.541, 13.68], [1.877, 15.312, 13.656], [0.0, 16.703, 12.321], [0.0, 0.0, 12.321], [0.0, 2.784, 12.321], [0.0, 5.568, 12.321], [0.0, 8.352, 12.321], [0.0, 11.135, 12.321], [0.0, 13.919, 12.321], [1.875, 15.311, 10.978], [1.875, 18.095, 10.978], [1.875, 1.392, 10.978], [1.875, 4.176, 10.978], [1.875, 6.96, 10.978], [1.875, 9.743, 10.978], [1.875, 12.527, 10.978], [3.75, 13.919, 9.628], [3.75, 16.703, 9.628], [3.75, 0.0, 9.628], [3.75, 2.784, 9.628], [3.75, 5.568, 9.628], [3.75, 8.352, 9.628], [3.75, 11.135, 9.628], [1.875, 12.527, 8.247], [1.875, 15.311, 8.247], [1.875, 18.095, 8.247], [1.875, 1.392, 8.247], [1.875, 4.176, 8.247], [1.875, 6.96, 8.247], [1.875, 9.743, 8.247], [3.75, 11.135, 7.024], [3.75, 13.919, 7.024], [3.75, 16.703, 7.024], [3.75, 0.0, 7.024], [3.75, 2.784, 7.024], [3.75, 5.568, 7.024], [3.75, 8.352, 7.024]]}}], "notes_on_the_results": {"notes": ["the sheet is chemically bound, by over 1 J/m², so mixed states may lie in its gap, and the barriers only say where the free sheet's edges would lie"]}, "run_times": ["starting structure from the learned potential PET-MAD, 2 runs (66 to 73 atoms): 61 s each on 16 vCPUs (AMD EPYC, Intel Xeon).", "r²SCAN+rVV10 relaxation in our DFT code, 2 runs (66 to 73 atoms): 527 to 694 s each on 16 vCPUs (AMD EPYC).", "r²SCAN+rVV10 single point in our DFT code (66 atoms): 276 s on 16 vCPUs (AMD EPYC).", "r²SCAN+rVV10 single points on the whole and its two parts in our DFT code, 2 runs (66 to 73 atoms): 433 to 705 s each on 16 vCPUs (AMD EPYC, Intel Xeon).", "r²SCAN+rVV10 single point in our DFT code (73 atoms): 132 s on 60 vCPUs (Intel Xeon).", "single point in r²SCAN+rVV10, in our DFT code, 2 runs (42 to 49 atoms): 153 to 223 s each on 8 vCPUs (AMD EPYC, Intel Xeon)."]}